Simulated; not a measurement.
{"formula": "Sc3HfPd4", "space_group": "R-3m", "property": "electric field gradients and quadrupole couplings", "method": {"name": "r²SCAN", "program": "our DFT code", "known_error": "In our tests on 74 crystals, 83 quadrupole couplings of various elements lay typically 10% from the measured ones, and within 25% four times in five, though small ones can be far off."}, "notes": ["The gradients are for atoms at rest. Vzz is the tensor's principal value of largest size. A coupling is the size of eQVzz/h, for the isotope's tabulated quadrupole moment Q (Stone, IAEA, INDC(NDS)-0833, 2021). A site's number counts its element's sites in the structure's order.", "Spin–orbit coupling is left out, which can move the gradients at and beside Hf. In our tests it moved some heavy elements' by next to nothing, and Bi's in Bi₂Se₃ by over half."], "caution": "Some of these results are doubtful; see the notes after them.", "values": {"sites": {"Sc1": {"Vzz_1e21_V_per_m2": -0.3, "asymmetry": 0.0, "Vzz_axis": "along c (towards a neighbouring Pd)", "isotope": "45Sc", "quadrupole_coupling_size_MHz": 1.57, "highest_NQR_line_MHz": 0.337}, "Sc2": {"Vzz_1e21_V_per_m2": 0.13, "asymmetry": 0.0, "Vzz_axis": "along c (towards a neighbouring Pd)", "isotope": "45Sc", "quadrupole_coupling_size_MHz": 0.709, "highest_NQR_line_MHz": 0.152}, "Hf": {"Vzz_1e21_V_per_m2": 1.11, "asymmetry": 0.0, "isotope": "177Hf", "quadrupole_coupling_size_MHz": 90.2, "highest_NQR_line_MHz": 19.3}, "Pd1": {"Vzz_1e21_V_per_m2": -0.31, "asymmetry": 0.0, "isotope": "105Pd", "quadrupole_coupling_size_MHz": 4.92, "highest_NQR_line_MHz": 1.48}, "Pd2": {"Vzz_1e21_V_per_m2": 0.13, "asymmetry": 0.0, "isotope": "105Pd", "quadrupole_coupling_size_MHz": 2.03, "highest_NQR_line_MHz": 0.609}}}, "structure": {"cell": {"a": 4.663, "c": 23.012}, "sites": [["Sc", "3a", 0, 0, 0], ["Sc", "6c", 0, 0, 0.2524], ["Hf", "3b", 0, 0, 0.5], ["Pd", "6c", 0, 0, 0.1297], ["Pd", "6c", 0, 0, 0.3804]], "relaxed_in": "r²SCAN", "starting_structure": "a calculated one from the Alexandria database"}, "ground_state": {"method": "r²SCAN", "program": "our DFT code", "energy_above_hull_meV_per_atom": 17, "magnetic_order": "none"}, "notes_on_the_results": {"notes": ["At Sc1, a coarser mesh of k-points changes the gradient by 6%.", "The gradient at Pd1 and Pd2 is what is left of large parts that cancel. In our repeats of gradients over 0.3 × 10²¹ V/m² that passed our other checks, our DFT code's and VASP's sizes differed by over a quarter at 3 of 36 sites of Pd and 12 of 55 of Pt.", "At Hf, Pd1 and Pd2, a coarser mesh of k-points may change the gradient by up to a quarter, or by 0.04 × 10²¹ V/m² where it is small."]}, "run_times": {"this_property": ["Our DFT code, r²SCAN single point with electric field gradients (8 atoms, 2,916 k-points): 17 s on 16 vCPUs (AMD EPYC).", "Our DFT code, r²SCAN single point with electric field gradients (8 atoms, 1,372 k-points): 32 s on 4 vCPUs (AMD EPYC).", "Together these used 6.7 vCPU-minutes."]}}